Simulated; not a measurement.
{"formula": "Ti6Co5", "space_group": "Cmmm", "property": "orbital make-up of the electronic states", "method": {"name": "r²SCAN, with Löwdin's projections of the states", "program": "our DFT code", "known_error": "In our tests on 61 crystals, our DFT code and VASP agreed within 0.05 eV on a centre and 1 point on a share nine times in ten, but another choice of orbitals often changes a share by 10 to 60% of itself, and typically moves a centre by 0.1 eV, or by 0.3 for an early metal's d and 0.7 for a metal's p."}, "notes": ["Our DFT code projects the states on free atoms' orbitals, made orthogonal by Löwdin's method, and our own script averages over energy, so counts and shares are approximate.", "A shell's centre is the mean energy of the middle 80% of its filled states, over all its element's atoms, and its marks are the means around their 10% and 90% points. Its count includes its share of the bonds, so a formally empty shell has one too.", "Energies are from the Fermi level, and states are counted down to −12 eV, or −17 for Ti 3d. A shell may have gaps between its marks, so its centre is a mean and needn't be a level. Weight in a distant band can pull a mark far out, and the centre too.", "Densities of states are of both spins, and are converged to about 5%, except beside narrow peaks and in dips. Those at the Fermi level are averaged over about 0.1 eV, so beside a steep edge they take in its tail.", "The rest of the states lies in shells that aren't named, such as most elements' outer s, or in no orbital, as between the atoms. Most metals' empty p shells aren't projected on, so their neighbours' counts and shares take in part of that weight.", "The remaining notes are on the crystal's structure and ground state.", "r²SCAN puts the magnetic metals Cr, Fe and Co too low in energy beside many of their compounds, so one that has been made can seem unstable, most of all where that element is among its competing phases.", "r²SCAN can give a metal moments that are too large, or that the real one lacks, and can choose the wrong order."], "structure": {"cell": {"a": 4.176, "b": 12.497, "c": 5.913}, "sites": [["Ti", "4k", 0, 0, 0.2601], ["Ti", "8n", 0, 0.3384, 0.2547], ["Co", "2b", 0.5, 0, 0], ["Co", "4i", 0, 0.1686, 0], ["Co", "4j", 0, 0.1715, 0.5]], "relaxed_in": "r²SCAN", "starting_structure": "a calculated one from the Alexandria database"}, "values": {"filled_shells": {"Ti 3d": {"electrons_per_atom": 2.9, "centre_eV": -2.2, "lower_mark_eV": -4.0, "upper_mark_eV": -0.5}, "Co 3d": {"electrons_per_atom": 7.8, "centre_eV": -2.59, "lower_mark_eV": -3.8, "upper_mark_eV": -1.4}}, "states_at_the_fermi_level_per_eV_per_atom": 0.7, "mean_states_per_eV_per_atom_in_ranges_from_the_fermi_level": {"−1.5 to 0 eV": 0.75, "−0.3 to 0 eV": 0.6, "0 to 0.3 eV": 0.81, "0 to 1.5 eV": 1.43}, "shares_at_the_fermi_level_percent": {"Ti 3d": 66, "Co 3d": 19, "the rest": 16}, "states_at_the_fermi_level_per_eV_per_atom_of_its_element": {"Ti 3d": 0.84, "Co 3d": 0.29}}, "ground_state": {"method": "r²SCAN", "program": "our DFT code", "energy_above_hull_meV_per_atom": 101, "magnetic_order": "ferromagnetic"}, "notes_on_the_results": {"notes": ["Within 1.5 eV of the Fermi level the density of states, per eV and atom and averaged over about 0.1 eV, is highest (2.17) at +1.30 eV. Within 1.5 eV of the Fermi level it is lowest (0.49) at −0.60 eV."]}, "run_times": {"this_property": ["Our DFT code, r²SCAN single point with density of states (11 atoms, 486 k-points, 3,179-point k-mesh for the density of states, spin-polarised): 1.9 min on 16 vCPUs (AMD EPYC)."]}}